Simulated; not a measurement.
{"formula": "VNi6Rh", "space_group": "Amm2", "property": "plasma frequency and Fermi velocity", "method": {"name": "r²SCAN", "program": "The DFT code and BoltzTraP2 26.3.1", "known_error": "In our tests on 28 metals, its plasma frequencies missed the measured ones by 13% in the median and were mostly too high, most of all in the magnets Fe and FeSn, at 1.7 and 2.6 times the measured."}, "notes": ["BoltzTraP2 interpolated the bands from 963 irreducible k-points. The sums over the Fermi surface are at 300 K, without spin–orbit coupling. The plasma frequency is Drude's, unscreened. All electrons are taken to have one mean free path λ, which isn't calculated. Correlations that make electrons heavier are left out.", "These are the figures of the magnetic order that is given, and can change much with that order.", "The remaining notes are on the crystal's structure and ground state.", "r²SCAN can give a metal moments that are too large, or that the real one lacks, and can choose the wrong order."], "structure": {"cell": {"a": 4.082, "b": 4.988, "c": 8.808}, "sites": [["V", "2a", 0, 0, 0], ["Ni", "2b", 0.5, 0, 0.1623], ["Ni", "2b", 0.5, 0, 0.6667], ["Ni", "4d", 0, 0.2485, 0.7505], ["Ni", "4e", 0.5, 0.2485, 0.9094], ["Rh", "2a", 0, 0, 0.5017]], "relaxed_in": "r²SCAN", "starting_structure": "a calculated one from the Alexandria database"}, "values": {"plasma_frequency_eV": 3.33, "rms_fermi_velocity_1e5_m_per_s": 1.95, "resistivity_times_mean_free_path_1e-16_ohm_m2": 10.3, "lowest_plasma_frequency_eV": 3.27, "highest_plasma_frequency_eV": 3.39, "resistivity_times_mean_free_path_along_best_axis_1e-16_ohm_m2": 9.74, "resistivity_times_mean_free_path_along_worst_axis_1e-16_ohm_m2": 10.9, "spin_polarisation_of_current_percent": -3}, "ground_state": {"method": "r²SCAN", "program": "dft", "energy_above_hull_meV_per_atom": 83, "magnetic_order": "ferrimagnetic"}, "notes_on_the_results": {"notes": ["The plasma frequency is 3.39 eV along c, 3.32 along a and 3.27 along b, with a root mean square of 3.33.", "The resistivity times λ is 9.74 × 10⁻¹⁶ Ω m² along a, 10.4 along b and 10.9 along c, with a harmonic mean of 10.3.", "The mean plasma frequency is 2.32 eV for the majority spin and 2.39 eV for the minority spin, which add in squares. In these sums the two spins have 0.17 and 1.07 states per eV and atom, with root-mean-square velocities of 3.64 and 1.51 × 10⁵ m/s. With one relaxation time, the current's spin polarisation is 3%, in favour of the minority spin."]}, "run_times": {"this_property": ["r²SCAN single point with band energies, 6 runs (8 atoms, 960 k-points, spin-polarised): from 40 s (bands at 481 k-points) to 99 s (bands at 150 k-points) on 16 vCPUs, summing to 5.3 min.", "BoltzTraP2, band interpolation and Boltzmann transport, 3 runs (8 atoms, 18 bands): from 7 s (150 irreducible k-points) to 19 s (963 irreducible k-points) on 4 vCPUs (AMD EPYC), summing to 38 s.", "Together these used 88 vCPU-minutes."]}}